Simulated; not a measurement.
{"formula": "Tc2O5", "space_group": "C2/c", "property": "a calculation that gave no result", "of": {"calculation": "magnetocrystalline anisotropy", "settings": {"functional": "r2SCAN", "self-consistent": false}}, "method": {"name": "magnetocrystalline anisotropy, for the crystal as relaxed in r²SCAN", "program": "dft"}, "notes": ["The remaining notes are on the crystal's structure and ground state.", "Without a U, r²SCAN can turn an insulating oxide or halide with moments into a metal.", "r²SCAN can give a metal moments that are too large, or that the real one lacks, and can choose the wrong order."], "structure": {"cell": {"a": 12.425, "b": 4.73, "c": 5.36, "beta": 102.23}, "sites": [["Tc", "8f", 0.1416, 0.2462, 0.2842], ["O", "4e", 0, 0.3919, 0.25], ["O", "8f", 0.1085, 0.0536, 0.9824], ["O", "8f", 0.2029, 0.4269, 0.6347]], "relaxed_in": "r²SCAN", "starting_structure": "a calculated one from the Alexandria database"}, "ground_state": {"method": "r²SCAN", "program": "dft", "energy_above_hull_meV_per_atom": 18, "magnetic_order": "antiferromagnetic"}, "notes_on_the_results": {"notes": ["The anisotropy is not settled, since the spins' response to spin–orbit coupling could not be solved."]}, "run_times": {"this_calculation": ["r²SCAN single point with force-theorem magnetic anisotropy, stopped by an error (14 atoms, 288 k-points, spin-polarised): 2.0 min on 16 vCPUs (Intel Xeon)."]}}